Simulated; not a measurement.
{"formula": "FeGa3", "space_group": "P4_2/mnm", "property": "relaxed structure and ground state", "method": {"name": "PBE", "program": "dft", "in_general": "The crystal is relaxed with density functional theory in a plane-wave PAW code, using PBE, a GGA functional, with spin. DFT starts from a learned potential's guess (PET-MAD or PET-OMat) where that lies near the starting structure, and from the starting structure too where the guess goes far. A few collinear magnetic orders are tried wherever a moment survives, and the relaxation keeps the starting symmetry unless such an order lowers it. All this is at 0 K, for perfectly ordered crystals, without zero-point energy, spin–orbit coupling, a Hubbard U or long-range dispersion forces."}, "structure": {"cell": {"a": 6.265, "c": 6.573}, "sites": [["Fe", "4f", 0.1565, 0.1565, 0], ["Ga", "4c", 0, 0.5, 0], ["Ga", "8j", 0.3442, 0.3442, 0.2631]], "relaxed_in": "PBE", "starting_structure": "a measured one from the Crystallography Open Database", "before_relaxation": {"space_group": "P4_2/mnm", "cell": {"a": 6.263, "c": 6.555}, "sites": [["Fe", "4f", 0.1563, 0.1563, 0], ["Ga", "4c", 0, 0.5, 0], ["Ga", "8j", 0.3444, 0.3444, 0.262]]}}, "values": {"volume_Å3_per_atom": 16.12, "density_g_per_cm3": 6.82, "formation_energy_eV_per_atom": -0.233, "band_gap_eV": 0.45, "least_direct_gap_eV": 0.66, "magnetic_order": "none"}, "measured": ["Measured at an unlisted temperature: a = 6.263 Å and c = 6.555 Å (Häussermann et al., Journal of Solid State Chemistry 165, 94, 2002; COD 1534868). The relaxed volume is 0.3% larger. In the measured cell, the relaxed fractional coordinates put every atom within 0.01 Å of its measured place."], "notes_on_the_results": {"notes": ["Relaxed FeGa₃: space group P4_2/mnm, 16 atoms in the primitive cell, 16.12 Å³ per atom, 6.82 g/cm³", "Neighbours: Fe has 8 Ga (2 at 2.36, 2 at 2.40 and 4 at 2.50 Å) and 1 Fe at 2.77 Å. Ga1 has 2 Fe at 2.36 Å (180° apart) and 8 Ga (4 at 2.83 and 4 at 2.93 Å). Ga2 has 3 Fe (1 at 2.40 and 2 at 2.50 Å) and 5 Ga (1 at 2.76, 2 at 2.83 and 2 at 2.93 Å).", "Formation energy: −0.233 eV per atom, from ferromagnetic bcc Fe (space group Im-3m) and α-Ga (space group Cmce).", "Magnetism: no moments. No lower state came from starting with parallel or opposed spins.", "Band gap (PBE): 0.45 eV, indirect, from a point near k = (0.5, 0.44, 0.5) to a point near k = (0, 0, 0.39). The least direct gap is 0.66 eV, at a point near k = (0, 0, 0.37). Here k is in the reciprocal axes of the conventional cell."]}, "run_times": {"this_calculation": ["PBE single point, 8 runs (16 atoms): from 6 s (48 k-points, light settings) to 3.7 min (108 k-points, spin-polarised, light settings) on 4 vCPUs, summing to 8.9 min.", "PBE single point, 2 runs (32 atoms, 4×4×4 k-mesh, spin-polarised, light settings): 44 to 47 s each on 16 vCPUs.", "PBE relaxation (16 atoms, 5×5×5 k-mesh, 5 steps): 57 s on 4 vCPUs (AMD EPYC).", "PBE single point with band energies, 3 runs (16 atoms, 5×5×5 k-mesh): from 10 s (bands at 10 k-points) to 30 s (bands at 59 k-points) on 4 vCPUs, summing to 51 s.", "Together these used 67 vCPU-minutes."]}}